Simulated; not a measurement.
{"formula": "Ba2Pt4SnSb3", "space_group": "P-4m2", "property": "electric field gradients and quadrupole couplings", "method": {"name": "r²SCAN", "program": "dft", "known_error": "These runs use's own PAW data, which differ from the ground state's."}, "notes": ["The gradients are for atoms at rest. Vzz is the tensor's principal value of largest size. A coupling is the size of eQVzz/h, for the isotope's tabulated quadrupole moment Q (Stone, IAEA, INDC(NDS)-0833, 2021). A site's number counts its element's sites in the structure's order.", "Spin–orbit coupling is left out, which can move the gradients at and beside Pt, Sn and Sb. In our tests it moved some heavy elements' by next to nothing, and Bi's in Bi₂Se₃ by over half."], "caution": "Some of these results are doubtful; see the notes after them.", "values": {"sites": {"Ba": {"Vzz_1e21_V_per_m2": -1.76, "asymmetry": 0.66, "isotope": "137Ba", "quadrupole_coupling_size_MHz": 10.1, "highest_NQR_line_MHz": 5.39}, "Pt1": {"Vzz_1e21_V_per_m2": 2.31, "asymmetry": 0.0, "Vzz_axis": "along c"}, "Pt2": {"Vzz_1e21_V_per_m2": 1.32, "asymmetry": 0.0, "Vzz_axis": "along c"}, "Pt3": {"Vzz_1e21_V_per_m2": -1.7, "asymmetry": 0.47, "Vzz_axis": "along c (towards a neighbouring Sb)"}, "Sn": {"Vzz_1e21_V_per_m2": -14.9, "asymmetry": 0.0}, "Sb1": {"Vzz_1e21_V_per_m2": -15.9, "asymmetry": 0.0, "isotope": "121Sb", "quadrupole_coupling_size_MHz": 208, "highest_NQR_line_MHz": 62.5}, "Sb2": {"Vzz_1e21_V_per_m2": 2.56, "asymmetry": 0.97, "isotope": "121Sb", "quadrupole_coupling_size_MHz": 33.7, "highest_NQR_line_MHz": 8.94}}}, "structure": {"cell": {"a": 4.767, "c": 10.666}, "sites": [["Ba", "2g", 0, 0.5, 0.245], ["Pt", "1a", 0, 0, 0], ["Pt", "1b", 0.5, 0.5, 0], ["Pt", "2g", 0, 0.5, 0.6218], ["Sn", "1c", 0.5, 0.5, 0.5], ["Sb", "1d", 0, 0, 0.5], ["Sb", "2g", 0, 0.5, 0.8771]], "relaxed_in": "r²SCAN", "starting_structure": "a calculated one from the Alexandria database"}, "ground_state": {"method": "r²SCAN", "program": "dft", "energy_above_hull_meV_per_atom": 11, "magnetic_order": "none"}, "notes_on_the_results": {"notes": ["At Pt2, a coarser mesh of k-points changes the gradient by 13%.", "At Pt3, a coarser mesh of k-points changes the gradient by 9%.", "By Löwdin's projections in the DFT code, Pt1's d orbitals hold 9.14 electrons, and dxy + dx²−y² − (dxz + dyz)/2 − dz² is 0.00, with z along the axis of Vzz; Pt2's d orbitals hold 9.14 electrons, and dxy + dx²−y² − (dxz + dyz)/2 − dz² is −0.02, with z along the axis of Vzz; Pt3's d orbitals hold 9.08 electrons, and dxy + dx²−y² − (dxz + dyz)/2 − dz² is −0.07, with z along the axis of Vzz. These counts move charge from anions to cations, so they compare only between sites with like neighbours, and to about 0.03 electron. A positive imbalance makes Vzz more positive, but uneven p orbitals, which aren't counted, often outweigh it.", "The gradient at Pt1, Pt2 and Pt3 is what is left of large parts that cancel.", "At Ba, Sn, Sb1 and Sb2, a coarser mesh of k-points may change the gradient by up to a quarter, or by 0.04 × 10²¹ V/m² where it is small.", "We haven't compared a gradient at Pt1, Pt2 and Pt3 with measurement, so the known error doesn't cover it.", "Where the asymmetry is near 1, Vzz's sign and axis say little."]}, "run_times": {"this_property": ["r²SCAN single point with electric field gradients (10 atoms, 1,620 k-points): 2.4 min on 4 vCPUs (Intel Xeon).", "r²SCAN single point with electric field gradients on a coarser k-mesh as a check (10 atoms, 768 k-points): 2.0 min on 4 vCPUs (Intel Xeon).", "r²SCAN single point (10 atoms, 384 k-points): 50 s on 4 vCPUs (AMD EPYC).", "Together these used 21 vCPU-minutes."]}}